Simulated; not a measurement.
{"formula": "Pd6SnBi2", "space_group": "I4mm", "property": "electric field gradients and quadrupole couplings", "method": {"name": "r²SCAN", "program": "our DFT code", "known_error": "In our tests on 74 crystals, 83 quadrupole couplings of various elements lay typically 10% from the measured ones, and within 25% four times in five, though small ones can be far off."}, "notes": ["The gradients are for atoms at rest. Vzz is the tensor's principal value of largest size. A coupling is the size of eQVzz/h, for the isotope's tabulated quadrupole moment Q (Stone, IAEA, INDC(NDS)-0833, 2021, and for Bi arXiv:2503.19488). A site's number counts its element's sites in the structure's order. The gradients are calculated with harder PAW data than usual, which can change the gradients at elements other than Bi by about a tenth.", "Spin–orbit coupling is left out, which can move the gradients at and beside Sn and Bi. In our tests it moved some heavy elements' by next to nothing, and Bi's in Bi₂Se₃ by over half."], "caution": "Some of these results are doubtful; see the notes after them.", "structure": {"cell": {"a": 4.042, "c": 21.279}, "sites": [["Pd", "2a", 0, 0, 0], ["Pd", "2a", 0, 0, 0.3064], ["Pd", "4b", 0, 0.5, 0.0921], ["Pd", "4b", 0, 0.5, 0.4072], ["Sn", "2a", 0, 0, 0.4983], ["Bi", "2a", 0, 0, 0.1784], ["Bi", "2a", 0, 0, 0.8125]], "relaxed_in": "r²SCAN", "starting_structure": "a calculated one, made by putting other elements into a structure from the Materials Project or the Crystallography Open Database and relaxing it with the learned potential PET-OMat"}, "values": {"sites": {"Pd1": {"Vzz_1e21_V_per_m2": -7.7, "asymmetry": 0.0, "isotope": "105Pd", "quadrupole_coupling_size_MHz": 123, "highest_NQR_line_MHz": 36.9}, "Pd2": {"Vzz_1e21_V_per_m2": -6.47, "asymmetry": 0.0, "isotope": "105Pd", "quadrupole_coupling_size_MHz": 103, "highest_NQR_line_MHz": 31.0}, "Pd3": {"Vzz_1e21_V_per_m2": 4.77, "asymmetry": 0.65, "isotope": "105Pd", "quadrupole_coupling_size_MHz": 76.1, "highest_NQR_line_MHz": 21.4}, "Pd4": {"Vzz_1e21_V_per_m2": 4.47, "asymmetry": 0.61, "isotope": "105Pd", "quadrupole_coupling_size_MHz": 71.4, "highest_NQR_line_MHz": 20.1}, "Sn": {"Vzz_1e21_V_per_m2": -1.76, "asymmetry": 0.0}, "Bi1": {"Vzz_1e21_V_per_m2": -44.5, "asymmetry": 0.0, "Vzz_axis": "along c (towards a neighbouring Pd)", "isotope": "209Bi", "quadrupole_coupling_size_MHz": 454, "highest_NQR_line_MHz": 75.7}, "Bi2": {"Vzz_1e21_V_per_m2": -11.2, "asymmetry": 0.0, "Vzz_axis": "along c", "isotope": "209Bi", "quadrupole_coupling_size_MHz": 114, "highest_NQR_line_MHz": 19.0}}}, "ground_state": {"method": "r²SCAN", "program": "our DFT code", "energy_above_hull_meV_per_atom": 23, "magnetic_order": "none"}, "notes_on_the_results": {"notes": ["By Löwdin's projections, Bi1's p orbital along the axis of Vzz holds 1.18 electrons, and the two across it 1.00 each on average; Bi2's p orbital along the axis of Vzz holds 1.09 electrons, and the two across it 1.02 each on average. These counts move charge from anions to cations, so they compare only between sites with like neighbours, and to about 0.03 electron. In our tests an imbalance of under 0.2 electron followed the gradient poorly.", "The gradient at Pd1, Pd2, Pd3 and Pd4 is what is left of large parts that cancel. In our repeats of gradients over 0.3 × 10²¹ V/m² that passed our other checks, our DFT code's and VASP's sizes differed by over a quarter at 3 of 36 sites of Pd and 12 of 55 of Pt.", "At Pd1, Pd2, Pd3, Pd4 and Sn, a coarser mesh of k-points may change the gradient by up to a quarter, or by 0.04 × 10²¹ V/m² where it is small."]}, "run_times": {"this_property": ["Our DFT code, r²SCAN single point with electric field gradients (9 atoms, 2,304 k-points, 800 eV cutoff): 63 s on 16 vCPUs (AMD EPYC).", "Our DFT code, r²SCAN single point with electric field gradients (9 atoms, 1,024 k-points, 800 eV cutoff): 3.2 min on 4 vCPUs (AMD EPYC).", "Our DFT code, r²SCAN single point (9 atoms, 576 k-points): 54 s on 4 vCPUs (AMD EPYC).", "Together these used 33 vCPU-minutes."]}}